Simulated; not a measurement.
{"formula": "BaCaRhGa", "space_group": "R3m", "property": "one free layer's structure and bands, and the energy to peel it off the crystal", "method": {"name": "r²SCAN+rVV10", "program": "dft", "known_error": "In our tests its exfoliation energies lay within the wide scatter of measurements for three crystals and 35% under the one measurement for a fourth, and of gapless layers only graphene has been compared, whose work function it put 0.3 eV too low."}, "notes": ["The layer is polar, so its work functions are for its lower face and then its upper one, by the heights in its structure.", "The layer's values leave out spin–orbit coupling.", "The layer was relaxed with about 14 Å of vacuum between its images, keeping its symmetry, and wasn't tested for distortions or unstable vibrations. Its cell is converged to about 0.3% by its stress, with any steps made between relaxations in fixed cells.", "The space group and the ground state are the bulk crystal's, as are the sizes of the errors in the later notes, though their warnings about the method hold for the layer too."], "caution": "Some of these results are doubtful; see the notes after them.", "structure": {"free_layer": {"layer_group_in_its_standard_setting": "p3m1", "cell": {"a": 4.342, "b": 4.342, "gamma": 120.0}, "columns": ["element", "x", "y", "height_Å"], "atoms": [["Ba", 0.0, 0.0, -1.961], ["Ca", 0.0, 0.0, 1.961], ["Rh", 0.3333, 0.6667, 0.204], ["Ga", 0.6667, 0.3333, 0.241]], "relaxed_in": "r²SCAN+rVV10"}, "bulk_crystal": {"cell": {"a": 4.295, "c": 24.034}, "sites": [["Ba", "3a", 0, 0, 0], ["Ca", "3a", 0, 0, 0.1707], ["Rh", "3a", 0, 0, 0.4262], ["Ga", "3a", 0, 0, 0.7618]], "relaxed_in": "r²SCAN+rVV10", "starting_structure": "a calculated one from the Alexandria database"}}, "values": {"exfoliation_energy_meV_per_Å2": 40.2, "exfoliation_energy_meV_per_atom": 160, "exfoliation_energy_from_a_better_stacking_meV_per_Å2": 40.7, "layer_band_gap_eV": 0.0, "layer_states_at_fermi_level_per_eV_per_atom": 0.81, "layer_work_function_eV": [2.94, 2.74], "layer_step_in_vacuum_level_eV": 0.2, "layer_magnetic_order": "none", "layer_thickness_between_outermost_nuclei_Å": 3.92, "layer_strain_when_freed_percent": 1.1, "layer_spacing_in_the_crystal_Å": 8.01, "shortest_contact_between_layers_Å": 4.63}, "ground_state": {"method": "r²SCAN+rVV10", "program": "dft", "energy_above_hull_meV_per_atom": 81, "magnetic_order": "none"}, "notes_on_the_results": {"notes": ["Those differ slightly, which adds to the error of any difference between the runs, and can by itself fail a check.", "By an estimate from runs of rigid layers, the crystal would gain 0.5 meV/Å² by sliding its layers to another stacking.", "The shortest contact between the crystal's layers is Ba–Ca, which may be partly a chemical bond, unlike those in the van der Waals crystals of our tests."]}, "run_times": {"this_property": ["r²SCAN+rVV10 single point, 3 runs (4 atoms, 1,521 k-points): 43 to 51 s each on 4 vCPUs (AMD EPYC), summing to 2.4 min.", "r²SCAN+rVV10 single point (4 atoms, 1,521 k-points): 27 s on 16 vCPUs (AMD EPYC).", "r²SCAN+rVV10 single point, 4 runs (4 atoms, 169 k-points, cell with vacuum): from 22 s to 1.7 min (spin-polarised) on 4 vCPUs (AMD EPYC), summing to 4.0 min.", "r²SCAN+rVV10 relaxation in a fixed cell, 3 runs (4 atoms, 169 k-points, cell with vacuum): from 49 s (3 steps) to 69 s (4 steps) on 4 vCPUs (AMD EPYC), summing to 3.0 min.", "r²SCAN+rVV10 single point with band energies (4 atoms, 169 k-points, bands at 111 k-points, cell with vacuum): 14 s on 16 vCPUs (AMD EPYC).", "Together these used 48 vCPU-minutes."]}}